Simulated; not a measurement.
{"formula": "Ba2CaOsO6", "space_group": "Fm-3m", "property": "magnetic ground state among collinear orders", "method": {"name": "r²SCAN", "program": "dft", "known_error": "On oxides and halides that come out as metals without a U in our tests, it told rightly whether a magnet has a net moment or is an antiferromagnet in 25 of 44, and gave moments to 32 of 38 that have no magnetic order. Its competing phases and elements may have used one too. Put on one zero, their energies agreed within 0.13 meV per atom in nine of ten, but about one magnetic run in fifty ended in another state."}, "notes": ["The moments are spins alone, and a site's is that within a sphere whose radius is about 0.4 of its atom's shortest bond. That holds only a third to three quarters of a 4d or 5d ion's spin.", "The values with spin–orbit coupling rest on a further run, with no atom moved and the spins started along c. All the others leave it out.", "The polarisation is averaged over about 0.1 eV.", "Without a U, r²SCAN can turn an insulating oxide or halide with moments into a metal.", "The magnetic orders were compared without spin–orbit coupling, which is strong on Os, and can change which is lowest.", "r²SCAN can give a metal moments that are too large, or that the real one lacks, and can choose the wrong order."], "caution": "Some of these results are doubtful; see the notes after them.", "structure": {"cell": {"a": 8.365}, "sites": [["Ba", "8c", 0.25, 0.25, 0.25], ["Ca", "4a", 0, 0, 0], ["Os", "4b", 0.5, 0.5, 0.5], ["O", "24e", 0.2705, 0, 0]], "relaxed_in": "r²SCAN", "starting_structure": "a measured one from the Crystallography Open Database"}, "values": {"magnetic_order": "ferromagnetic", "kind_of_order_is_decided_in_this_method": false, "net_moment_μB_per_formula_unit": 2.0, "magnetisation_T": 0.16, "site_moments_μB": {"Os": 0.9, "O": 0.07}, "spin_polarisation_at_fermi_level_percent": 100, "whole_band_gap_of_the_insulating_spin_eV": 1.93, "with_spin_orbit": {"sizes_of_spin_moments_μB": {"Os": 0.85}, "net_spin_moment_μB_per_formula_unit": 1.92}, "without_it_on_the_same_k_points": {"sizes_of_spin_moments_μB": {"Os": 0.9}, "net_spin_moment_μB_per_formula_unit": 2.0}, "list_of_orders": [{"order": "parallel spins", "energy_meV_per_magnetic_atom": 0}, {"order": "spins opposed in 1/4 of the Os–Os pairs at 5.91 Å", "energy_meV_per_magnetic_atom": 4.4}, {"order": "spins opposed in half of the Os–Os pairs at 5.91 Å", "energy_meV_per_magnetic_atom": 12.0}, {"order": "spins opposed in 2/3 of the Os–Os pairs at 5.91 Å", "energy_meV_per_magnetic_atom": 39}]}, "ground_state": {"method": "r²SCAN", "program": "dft", "energy_above_hull_meV_per_atom": 0}, "notes_on_the_results": {"notes": ["By their coarse meshes of k-points, the list's energies can be several meV off.", "The magnetic order is undecided, since the lowest states are too close to rank with confidence. One of them has opposed spins and no net moment, and the values are for another.", "This is the lowest state found from nine collinear starts. The list's distances and energies, per Os, are from rougher runs with fewer k-points, on the structure relaxed from parallel spins. With the two compared states relaxed and with the full k-points, the best other state of short period lies 6.3 meV per Os higher. An order that turns over less often, as with two layers up and two down, lies closer to parallel spins, at +3.3 meV per Os with the full k-points, but isn't counted as the best other state. The list leaves out the state without moments, which lies at +314.", "The Os ions lie on a symmetry axis and, by a rough count from the net moment, may have their d level partly filled. Uniform strains that split it led to no clearly lower state, but no run started from a Jahn–Teller distortion that alternates from ion to ion. So r²SCAN could have missed a gap that needs such a distortion, or an order of the orbitals or charges.", "It is a half-metal, with its gap in the minority spin."]}}